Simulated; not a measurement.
{"material": "GaN with Lu on 16.7% of the cation sites, as a (0001) film at 0% biaxial strain", "wanted": "its permittivity, stiffness and piezoelectric constants", "series": ["GaN with 8 X on cation sites, in a cell of 48 formula units, as a film at 0% strain: the element X changes", "GaN with n Lu on cation sites, in a cell of 48 formula units, as a film at 0% strain: the number n changes", "GaN with 8 Lu on cation sites, in a cell of 48 formula units, as a film: the strain changes"], "method": "Plane-wave PAW DFT in our DFT code, at 0 K, in a neutral periodic cell of 48 formula units, Ga40Lu8N48, with a smooth cutoff centred at 570 eV (510 in HSE06). Structures were searched with the learned potential PET-MAD, and relaxed on the forces of r²SCAN+rVV10. The cations are in one fixed quasi-random arrangement. The film is a bulk cell with no surfaces, whose plane is held at this strain from the same composition's stress-free wurtzite phase (positive is tensile). Its height is free. Values in r²SCAN, PBEsol and LDA are each relaxed again in that functional, on its own lattice. Gaps are between the last filled and the first empty level on four k-points that include Γ, after a search for lower electronic states, and HSE06's are on the r²SCAN+rVV10 structures. Optical permittivities and Born charges are by perturbation theory, on k-points that our DFT code refines. The ions' harmonic response, the stiffness and the Berry phases are by finite differences on a shifted 2×2×2 k-mesh.", "definitions": "Permittivities are relative and at fixed strain, stiffnesses are at fixed field, and piezoelectric constants are the proper ones. All are those of one domain, with no part from moving walls, hopping defects or a change of phase. Axis 3 is c, from a cation to the anion that it bonds along c, and the tensors are averaged about it. d33f = e33/C33 and e31f = e31 − e33·C13/C33 are a clamped film's, kt² = e33²/(e33² + ε₀·ε33·C33), and the sound speed is the longitudinal one at open circuit. Stiffnesses are the slopes of the stress in the strained state, and C13 is that of σ3. The effective polar frequency is that at which one vibration with all the Born charges' strength would give the ions' part of the permittivity. The shifts are means along axis 3, for a field or a strain along it, and linearity is tested only there. Coordinations are Hoppe's effective ones.", "known_errors": ["Mean errors of r²SCAN+rVV10 against measurements at room temperature, with marks that were set beforehand: undoped wurtzites' stiffness, 5% on 15 values (mark 10%); undoped wurtzites' piezoelectric constants, 17% on 6 values (mark 20%); undoped wurtzites' static permittivity, 8% on 5 values (mark 15%); d33 in wurtzite alloys other than AlScN, 57% on 4 values (mark 30%), which misses; their gain in d33, 37% on 6 changes with doping (mark 50%); wurtzites' optical permittivity, 12% on 11 values (mark 10%) and 37% on 5 changes with doping (mark 50%), which misses.", "For GaN alone, the sizes were off by these amounts: static permittivity +0 to +1% (2 values); stiffness −2 to +5% (5 values); optical permittivity +1% (1 value).", "Most alloys' measured values are films' or resonators', and laboratories differ by up to about half, so that error may not all be the method's. Strained films, GaN's piezoelectric constants and hosts other than AlN, GaN and ZnO weren't checked against measurements.", "Against denser k-meshes, in three alloys, the semilocal permittivities, stiffnesses and e33 moved by 0.2% at most, and the shears' e by under 2%.", "In 8 polar cells VASP, along our DFT code's patterns of shifts, differed on average by 12.6% in the ions' part of ε33, 1.2% in e33 and 0.3% in C33.", "In 12 nitride alloys, the standard deviation between two or three quasi-random arrangements was 0 to 8% in e33, 1 to 12% in d33f and 0 to 5% in ε33."], "phases": {"wurtzite": {"static_permittivity_33": {"r²SCAN+rVV10": 11.68, "r²SCAN": 11.76, "PBEsol": 12.34, "LDA": 11.88}, "static_permittivity_11": {"r²SCAN+rVV10": 10.06, "r²SCAN": 10.13, "PBEsol": 10.64, "LDA": 10.27}, "optical_permittivity_33": {"r²SCAN+rVV10": 5.78, "r²SCAN": 5.77, "PBEsol": 6.31, "LDA": 6.14}, "optical_permittivity_11": {"r²SCAN+rVV10": 5.64, "r²SCAN": 5.63, "PBEsol": 6.13, "LDA": 5.99}, "e33_C_per_m2": {"r²SCAN+rVV10": 1.26, "r²SCAN": 1.19, "PBEsol": 1.21, "LDA": 1.28}, "e31_C_per_m2": {"r²SCAN+rVV10": -0.52, "r²SCAN": -0.48, "PBEsol": -0.5, "LDA": -0.53}, "e15_C_per_m2": {"r²SCAN+rVV10": -0.3, "r²SCAN": -0.28, "PBEsol": -0.29, "LDA": -0.31}, "d33f_pm_per_V": {"r²SCAN+rVV10": 4.25, "r²SCAN": 4.03, "PBEsol": 4.32, "LDA": 4.29}, "e31f_C_per_m2": {"r²SCAN+rVV10": -1.01, "r²SCAN": -0.94, "PBEsol": -0.97, "LDA": -1.04}, "thickness_coupling_kt2_percent": {"r²SCAN+rVV10": 4.9, "r²SCAN": 4.4, "PBEsol": 4.6, "LDA": 5.0}, "C33_GPa": {"r²SCAN+rVV10": 296, "r²SCAN": 294, "PBEsol": 280, "LDA": 298}, "C11_GPa": {"r²SCAN+rVV10": 303, "r²SCAN": 300, "PBEsol": 287, "LDA": 305}, "C12_GPa": {"r²SCAN+rVV10": 136, "r²SCAN": 132, "PBEsol": 128, "LDA": 139}, "C13_GPa": {"r²SCAN+rVV10": 116, "r²SCAN": 112, "PBEsol": 110, "LDA": 119}, "C44_GPa": {"r²SCAN+rVV10": 81, "r²SCAN": 81, "PBEsol": 76, "LDA": 80}, "sound_speed_along_c_km_per_s": {"r²SCAN+rVV10": 6.69, "r²SCAN": 6.67, "PBEsol": 6.5, "LDA": 6.63}, "gap_eV": {"r²SCAN+rVV10": 2.42, "r²SCAN": 2.42, "PBEsol": 1.98, "LDA": 2.21, "HSE06": 3.26}, "lattice_constants_A": {"r²SCAN+rVV10": [3.265, 5.229], "r²SCAN": [3.272, 5.242], "PBEsol": [3.269, 5.238], "LDA": [3.238, 5.19]}, "what_explains_them_in_r²SCAN+rVV10": {"c_over_a": 1.602, "mean_u": 0.3811, "least_and_most_buckling_of_a_column_A": [0.39, 0.69], "volume_per_cation_site_A3": 24.14, "density_g_per_cm3": 6.966, "by_element": {"Ga": {"coordination": 4.0, "bond_A": 1.956, "bader_charge_e": 1.65, "born_charge_11_33_e": [2.67, 2.78], "shift_against_N_pm_per_MV_per_cm": 0.25, "shift_against_N_pm_per_percent_of_strain": 0.78}, "Lu": {"coordination": 4.0, "bond_A": 2.156, "bader_charge_e": 1.96, "born_charge_11_33_e": [2.84, 3.19], "shift_against_N_pm_per_MV_per_cm": 0.38, "shift_against_N_pm_per_percent_of_strain": 2.59}, "N": {"coordination": 3.8, "bond_A": 1.975, "bader_charge_e": -1.7, "born_charge_11_33_e": [-2.7, -2.85]}}, "mean_stress_in_the_plane_GPa": 0.0, "effective_polar_frequency_11_33_per_cm": [533, 486], "ions'_part_of_the_permittivity_33": {"linear": 5.89, "between fields of ±1 MV/cm": 5.9}, "with_the_ions_clamped": {"e33_C_per_m2": -0.85, "C33_GPa": 401}, "ions'_part_of_e33_C_per_m2": {"linear": 2.11, "between strains of ±0.5%": 2.11}}}}, "changes": {"from": "GaN with Lu on 16.7% of the cation sites, stress-free", "the wurtzite phase's static permittivity along c": {"r²SCAN+rVV10": 0.0, "r²SCAN": 0.0, "PBEsol": 0.0, "LDA": 0.0, "methods_agree_on_the_sign": "too close to tell"}, "the wurtzite phase's e33, in C/m²": {"r²SCAN+rVV10": 0.0, "r²SCAN": 0.0, "PBEsol": 0.0, "LDA": 0.0, "methods_agree_on_the_sign": "too close to tell"}, "the wurtzite phase's d33 with its plane clamped, in pm/V": {"r²SCAN+rVV10": -0.01, "r²SCAN": 0.0, "PBEsol": -0.01, "LDA": 0.01, "methods_agree_on_the_sign": "too close to tell"}, "the wurtzite phase's thickness coupling kt², in %": {"r²SCAN+rVV10": 0.0, "r²SCAN": 0.0, "PBEsol": 0.0, "LDA": 0.1, "methods_agree_on_the_sign": "too close to tell"}, "the wurtzite phase's C33, in GPa": {"r²SCAN+rVV10": 0, "r²SCAN": 0, "PBEsol": 0, "LDA": 0, "methods_agree_on_the_sign": "too close to tell"}}, "r²SCAN+rVV10_structure_of_the_wurtzite_phase": {"cell_A": [[9.796, 0.0, 0.0], [0.0, 11.311, 0.0], [0.0, 0.0, 10.459]], "fractional_positions": {"Ga": "0.0017 0.0008 0.0001; 0.1638 0.2474 0.9989; 0.9986 0.1631 0.2498; 0.1614 0.4093 0.2485; 0.9944 0.0002 0.5005; 0.1588 0.2498 0.5001; 0.9981 0.1668 0.7498; 0.1630 0.4117 0.7522; 0.0063 0.5030 0.9972; 0.1583 0.7549 0.0020; 0.0023 0.6726 0.2507; 0.1587 0.9228 0.2483; 0.9954 0.4994 0.5053; 0.1575 0.7550 0.5002; 0.9973 0.6675 0.7490; 0.1593 0.9208 0.7528; 0.3288 0.9995 0.0021; 0.4992 0.2508 0.0040; 0.3299 0.1720 0.2467; 0.5055 0.4043 0.2515; 0.5050 0.2448 0.4967; 0.3302 0.1611 0.7526; 0.3303 0.4912 0.0120; 0.4992 0.7521 0.9989; 0.5032 0.9247 0.2524; 0.5069 0.7530 0.5054; 0.4994 0.9191 0.7493; 0.8344 0.2509 0.9965; 0.6697 0.1617 0.2538; 0.6737 0.9979 0.5024; 0.8339 0.2496 0.5042; 0.6691 0.1651 0.7462; 0.8390 0.4184 0.7535; 0.6645 0.4995 0.9987; 0.8417 0.7497 0.9978; 0.8383 0.9192 0.2529; 0.6750 0.5001 0.5081; 0.8350 0.7496 0.5045; 0.6744 0.6715 0.7520; 0.8398 0.9151 0.7481", "Lu": "0.3316 0.0026 0.4927; 0.5035 0.4073 0.7481; 0.3282 0.6714 0.2353; 0.3296 0.4956 0.4842; 0.3284 0.6706 0.7554; 0.6679 0.0010 0.9937; 0.8402 0.4137 0.2464; 0.6692 0.6718 0.2484", "N": "0.9980 0.0037 0.1872; 0.1605 0.2466 0.1858; 0.9962 0.1641 0.4392; 0.1416 0.4077 0.4332; 0.9981 0.0043 0.6880; 0.1646 0.2466 0.6899; 0.9989 0.1658 0.9371; 0.1667 0.4127 0.9408; 0.0184 0.5123 0.1819; 0.1497 0.7655 0.1849; 0.9975 0.6639 0.4399; 0.1478 0.9142 0.4333; 0.0025 0.5003 0.6934; 0.1489 0.7609 0.6865; 0.0027 0.6653 0.9353; 0.1650 0.9188 0.9408; 0.3309 0.0041 0.1953; 0.5033 0.2411 0.1907; 0.3302 0.1863 0.4319; 0.5220 0.4080 0.4415; 0.3282 0.9968 0.6988; 0.4981 0.2266 0.6812; 0.3327 0.1666 0.9421; 0.4957 0.4165 0.9531; 0.3344 0.4788 0.2031; 0.5018 0.7707 0.1806; 0.3325 0.6847 0.4476; 0.5171 0.9131 0.4385; 0.3211 0.4926 0.6887; 0.5143 0.7568 0.6913; 0.3285 0.6617 0.9687; 0.4836 0.9114 0.9342; 0.6708 0.9998 0.1997; 0.8332 0.2339 0.1826; 0.6719 0.1629 0.4419; 0.8340 0.4152 0.4530; 0.6716 0.9984 0.6948; 0.8338 0.2519 0.6918; 0.6654 0.1839 0.9313; 0.8372 0.4192 0.9445; 0.6553 0.4934 0.1825; 0.8485 0.7596 0.1834; 0.6695 0.6647 0.4543; 0.8347 0.9138 0.4417; 0.6820 0.5079 0.6947; 0.8368 0.7517 0.6907; 0.6687 0.6684 0.9431; 0.8498 0.9098 0.9331"}}, "run_times": ["one phase's search with PET-MAD, and its r²SCAN+rVV10 relaxations in our DFT code (96 atoms): 163 s on 4 vCPUs (AMD EPYC).", "one phase's search with PET-MAD, and its r²SCAN+rVV10 relaxations in our DFT code (96 atoms): 118 s on 8 vCPUs (AMD EPYC).", "one phase's r²SCAN+rVV10 relaxations in our DFT code as a clamped film, with starts and steps from PET-MAD (96 atoms): 281 s on 8 vCPUs (Intel Xeon).", "r²SCAN+rVV10 relaxations and responses to fields and strains, for 1 phase, in our DFT code (96 atoms): 8,559 s on 16 vCPUs (Intel Xeon).", "the phases relaxed again in r²SCAN, in our DFT code, with steps from PET-MAD (96 atoms): 327 s on 8 vCPUs (Intel Xeon).", "r²SCAN relaxations and responses to fields and strains, for 1 phase, in our DFT code (96 atoms): 4,674 s on 16 vCPUs (Intel Xeon).", "the phases relaxed again in PBEsol, in our DFT code, with steps from PET-MAD (96 atoms): 155 s on 8 vCPUs (Intel Xeon).", "PBEsol relaxations and responses to fields and strains, for 1 phase, in our DFT code (96 atoms): 3,542 s on 16 vCPUs (Intel Xeon).", "the phases relaxed again in LDA, in our DFT code, with steps from PET-MAD (96 atoms): 171 s on 8 vCPUs (Intel Xeon).", "LDA relaxations and responses to fields and strains, for 1 phase, in our DFT code (96 atoms): 3,714 s on 16 vCPUs (Intel Xeon).", "HSE06 single points in our DFT code, with a search for lower electronic states (96 atoms): 372 s on 16 vCPUs (Intel Xeon)."]}